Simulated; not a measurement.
{"formula": "BaTi6O13", "space_group": "P-1", "property": "thermal expansion", "method": {"name": "the quasi-harmonic approximation to first order (Grüneisen's relation), by finite displacements in r²SCAN", "program": "The DFT code for the forces and stresses, with our own scripts for the phonons and their sums", "known_error": "In our test of r²SCAN on 31 insulators without moments, mostly simple and all bonded in three dimensions, the mean coefficient near 300 K was typically 9% from the measured one, and nine in ten were within 20%, while the seven whose axes were compared, all uniaxial, were typically 1 × 10⁻⁶/K off along an axis and 4 at worst, which a crystal that expands more may exceed."}, "notes": ["The phonons are frozen waves at 4 special wavevectors, in supercells of up to 80 atoms, with the crystal pulled and pushed by up to 0.8%.", "The modes and the stiffness are kept as at 0 K, so above 300 K a real crystal's coefficient usually rises further than these do.", "The full quasi-harmonic approximation, which lets the crystal soften as it swells, tends to overshoot in insulators. Here the full approximation takes each frequency as a straight line in the strain. In our test on seven cubic crystals, a fifth to a third of its rise over the first-order value came from that simplification.", "The listed modes are at the volume of 0 K, and their Grüneisen parameters are for pressure from all sides. A single mode's is less sure than a group's, above all at a low frequency.", "Left out are defects, melting and other changes of phase, and any anharmonicity beyond the modes' shift with strain.", "A mean coefficient is over the directions, and at one temperature unless a range is named. The bulk moduli are Reuss's bound. Those at 0 and 300 K are the static lattice's at those temperatures' volumes, so they have only the softening that comes from swelling. The modes are grouped by frequency, and their Grüneisen parameters are weighted by heat capacity. Those, the thermal pressures and any compliances are at the volume of 0 K with zero-point motion, and the mean coefficient is the thermal pressure over three times the modulus there.", "Wavevectors q are in the reciprocal axes of the conventional cell.", "The remaining notes are on the crystal's structure and ground state.", "In a wide-gap oxide of Ti, V, Nb, Ta, Mo or W, the gap in r²SCAN is typically 0 to 15% below the measured edge of absorption, by our tests."], "structure": {"cell": {"a": 7.481, "b": 7.538, "c": 9.893, "alpha": 72.44, "beta": 74.54, "gamma": 60.98}, "sites": [["Ba", "2i", 0.1757, 0.0313, 0.1307], ["Ti", "2i", 0.0919, 0.1554, 0.503], ["Ti", "2i", 0.1813, 0.3715, 0.7517], ["Ti", "2i", 0.2548, 0.5079, 0.2793], ["Ti", "2i", 0.2908, 0.5411, 0.9809], ["Ti", "2i", 0.3692, 0.7247, 0.5028], ["Ti", "2i", 0.4218, 0.9164, 0.7682], ["O", "2i", 0.0472, 0.4147, 0.3743], ["O", "2i", 0.0628, 0.6754, 0.1405], ["O", "2i", 0.1017, 0.8739, 0.5995], ["O", "2i", 0.1302, 0.542, 0.8721], ["O", "2i", 0.1909, 0.7115, 0.3767], ["O", "2i", 0.2236, 0.1513, 0.6397], ["O", "2i", 0.2406, 0.8288, 0.8904], ["O", "2i", 0.3317, 0.9899, 0.3875], ["O", "2i", 0.3442, 0.2925, 0.1395], ["O", "2i", 0.3734, 0.1308, 0.853], ["O", "2i", 0.3818, 0.4457, 0.6092], ["O", "2i", 0.4446, 0.5828, 0.117], ["O", "2i", 0.4827, 0.2763, 0.3666]], "relaxed_in": "r²SCAN", "starting_structure": "a measured one from the Crystallography Open Database"}, "values": {"mean_linear_expansion_at_300_K_1e-6_per_K": 9.1, "expansion_by_axis_at_300_K_1e-6_per_K": {"a": 10.4, "b": 7.4, "c": 8.7}, "principal_expansions_at_300_K_1e-6_per_K": [7.0, 9.5, 10.8], "mean_linear_expansion_by_temperature_1e-6_per_K": {"100 K": 4.5, "200 K": 7.6, "300 K": 9.1, "400 K": 9.8, "500 K": 10.2, "700 K": 10.6, "1000 K": 10.8, "1300 K": 10.9}, "mean_linear_expansion_from_300_to_1000_K_1e-6_per_K": 10.4, "fully_quasi_harmonic_expansion_at_300_K_1e-6_per_K": 9.6, "mean_gruneisen_parameter_at_300_K": 1.34, "mean_frequency_by_third_of_the_modes_cm-1": {"lowest": 169, "middle": 359, "highest": 598}, "gruneisen_parameter_by_third_of_the_modes": {"lowest": 1.9, "middle": 1.1, "highest": 0.7}, "part_of_mean_expansion_by_third_of_the_modes_1e-6_per_K": {"lowest": 5.3, "middle": 2.7, "highest": 1.2}, "thermal_pressure_at_300_K_MPa_per_K": 3.6, "zero_point_swelling_percent_of_volume": 0.69, "volume_at_300_K_Å3_per_atom": 11.65, "density_at_300_K_g_per_cm3": 4.51, "static_bulk_modulus_GPa": 136, "bulk_modulus_at_0_K_GPa": 132, "bulk_modulus_at_300_K_GPa": 128, "heat_capacity_at_constant_pressure_at_300_K_J_per_K_mol_atoms": 19.0, "specific_heat_at_300_K_J_per_g_K": 0.599, "calculated_wavevectors": [{"at": "q = (0, 0, 1/2)", "percent_of_zone": 25.0, "modes_as_cm-1_and_gruneisen_parameter": [[52, 2.5], [55, 4.1], [60, 3.3], [61, 1.8], [75, 4.3], [83, 3.6], [84, 3.5], [92, 3.3], [97, 3.7], [108, 2.2], [119, 2.7], [121, 2.2], [125, 1.8], [132, 2.1], [137, 2.6], [142, 1.6], [153, 1.9], [156, 1.2], [167, 1.3], [168, 1.6], [177, 1.88], [182, 1.34], [185, 1.5], [200, 0.48], [204, 1.46], [210, 1.76], [214, 0.82], [214, 0.59], [216, 0.71], [218, 2.0], [224, 1.58], [226, 1.39], [236, 0.8], [241, 0.84], [248, 1.18], [259, 1.27], [259, 0.95], [261, 1.62], [265, 1.12], [265, 1.34], [276, 1.35], [277, 1.46], [278, 0.51], [287, 0.9], [287, 0.79], [291, 1.04], [298, 0.85], [308, 1.06], [308, 0.61], [310, 0.78], [314, 1.07], [315, 1.1], [322, 1.28], [329, 1.25], [339, 1.03], [341, 0.93], [344, 1.03], [350, 1.46], [352, 1.2], [352, 1.29], [355, 0.76], [359, 1.29], [369, 1.04], [372, 1.25], [376, 1.05], [384, 1.07], [392, 1.53], [392, 1.01], [396, 0.89], [406, 1.54], [409, 1.05], [415, 1.37], [416, 1.34], [423, 0.95], [423, 0.88], [430, 1.1], [432, 1.05], [439, 1.01], [439, 0.84], [450, 1.22], [455, 1.34], [466, 1.15], [469, 0.87], [471, 1.06], [481, 0.68], [481, 0.79], [487, 0.59], [493, 1.08], [497, 0.67], [498, 0.82], [509, 0.92], [516, 0.62], [518, 0.87], [521, 0.58], [523, 0.79], [528, 1.05], [533, 0.89], [543, 1.0], [553, 0.81], [572, 0.44], [577, 0.49], [581, 0.37], [582, 0.7], [595, 1.01], [597, 0.72], [601, 0.44], [605, 0.25], [621, 0.59], [662, 0.55], [686, 0.8], [720, 0.67], [731, 0.61], [732, 0.57], [746, 0.67], [756, 0.49], [761, 0.42], [792, 0.82], [811, 0.79], [826, 0.58], [857, 0.46]]}, {"at": "q = (0, 1/2, 1/2)", "percent_of_zone": 25.0, "modes_as_cm-1_and_gruneisen_parameter": [[63, 4.2], [67, 3.6], [68, 4.7], [73, 4.2], [78, 3.2], [85, 3.2], [102, 1.7], [104, 2.6], [109, 2.7], [117, 3.4], [121, 2.5], [124, 1.8], [124, 1.4], [131, 2.2], [137, 0.6], [142, 2.0], [151, 2.1], [156, 1.1], [160, 1.3], [169, 1.1], [178, 0.86], [181, 1.84], [184, 1.59], [192, 1.11], [204, 0.95], [205, 1.5], [211, 1.34], [220, 1.13], [221, 1.24], [226, 0.97], [234, 1.21], [234, 0.65], [242, 1.26], [243, 0.66], [248, 1.22], [252, 1.11], [253, 1.26], [258, 1.09], [259, 0.99], [262, 1.27], [264, 1.62], [278, 0.89], [279, 1.05], [286, 0.88], [288, 1.01], [291, 1.0], [300, 1.36], [303, 1.47], [310, 0.76], [310, 1.61], [314, 1.56], [317, 1.12], [321, 1.16], [324, 0.72], [326, 0.86], [337, 1.17], [340, 0.83], [344, 1.38], [351, 1.15], [352, 1.49], [363, 1.01], [365, 1.31], [372, 1.16], [374, 1.17], [383, 1.39], [388, 1.13], [391, 1.01], [394, 1.01], [400, 1.32], [408, 1.13], [410, 0.98], [413, 0.94], [414, 1.08], [421, 1.04], [422, 1.07], [432, 1.28], [433, 1.18], [440, 1.23], [440, 1.08], [446, 1.18], [452, 0.91], [460, 0.92], [473, 0.76], [475, 0.83], [479, 0.98], [488, 0.85], [491, 0.67], [495, 0.25], [495, 0.8], [497, 0.92], [500, 0.93], [501, 1.07], [514, 0.87], [521, 0.91], [527, 0.76], [544, 0.59], [545, 1.13], [546, 0.77], [549, 0.79], [555, 0.56], [570, 0.55], [577, 0.34], [581, 0.53], [584, 0.75], [599, 0.84], [602, 0.73], [607, 0.47], [635, 0.61], [687, 0.43], [692, 0.72], [706, 0.59], [717, 0.63], [740, 0.59], [755, 0.66], [762, 0.65], [778, 0.73], [788, 0.55], [791, 0.49], [811, 0.62], [842, 0.57]]}, {"at": "q = (1/2, 0, 1/2)", "percent_of_zone": 25.0, "modes_as_cm-1_and_gruneisen_parameter": [[68, 4.3], [69, 4.7], [71, 2.6], [74, 3.2], [76, 3.7], [83, 2.6], [102, 3.8], [104, 1.6], [107, 2.2], [113, 1.6], [117, 2.8], [121, 2.2], [124, 1.8], [128, 2.2], [130, 1.5], [137, 1.9], [148, 1.9], [154, 2.0], [163, 1.6], [167, 1.0], [181, 0.58], [185, 0.4], [193, 1.48], [196, 1.01], [203, 1.29], [214, 1.07], [215, 1.36], [219, 0.84], [219, 1.78], [226, 0.95], [228, 0.99], [232, 1.28], [236, 1.16], [240, 1.78], [242, 0.64], [251, 0.82], [256, 0.73], [260, 1.25], [262, 1.19], [272, 1.41], [273, 1.21], [277, 1.03], [278, 1.63], [286, 1.0], [288, 1.55], [290, 1.19], [290, 1.1], [305, 1.05], [308, 1.21], [308, 1.22], [315, 0.7], [316, 1.23], [325, 1.2], [326, 1.29], [331, 1.01], [336, 1.4], [340, 1.2], [343, 1.15], [349, 0.86], [352, 1.15], [362, 1.16], [369, 1.38], [370, 1.17], [377, 1.17], [379, 0.98], [387, 1.43], [389, 1.03], [390, 1.28], [395, 1.04], [402, 1.4], [408, 1.08], [408, 1.23], [415, 1.19], [418, 1.07], [428, 1.18], [434, 0.75], [438, 1.19], [439, 0.81], [446, 0.91], [451, 0.93], [457, 1.15], [459, 0.87], [464, 0.92], [474, 0.48], [481, 0.98], [483, 0.99], [484, 0.77], [486, 0.87], [491, 0.83], [501, 0.99], [503, 0.57], [511, 0.93], [526, 0.82], [528, 0.72], [530, 0.76], [547, 0.85], [558, 0.48], [563, 0.77], [563, 0.6], [566, 0.68], [572, 0.54], [573, 0.52], [578, 0.45], [582, 0.93], [583, 0.61], [583, 1.02], [614, 0.47], [632, 0.53], [672, 0.5], [673, 0.75], [701, 0.83], [720, 0.69], [722, 0.59], [749, 0.44], [761, 0.63], [766, 0.76], [796, 0.72], [799, 0.53], [829, 0.47], [841, 0.58]]}, {"at": "q = (1/2, 1/2, 1/2)", "percent_of_zone": 25.0, "modes_as_cm-1_and_gruneisen_parameter": [[64, 4.7], [68, 4.6], [69, 3.4], [78, 3.2], [79, 2.1], [84, 3.0], [98, 2.8], [106, 1.5], [106, 2.5], [113, 3.2], [115, 1.7], [119, 1.4], [124, 2.5], [125, 1.1], [134, 1.0], [147, 1.9], [149, 1.7], [161, 2.0], [163, 1.4], [173, 1.24], [180, 1.65], [182, 1.97], [189, 1.12], [201, 1.67], [202, 0.77], [208, 1.17], [213, 1.28], [222, 1.53], [222, 1.26], [224, 1.64], [229, 1.47], [236, 0.95], [239, 1.11], [243, 0.95], [250, 1.08], [251, 0.29], [254, 0.82], [256, 1.02], [260, 1.77], [265, 1.24], [266, 1.01], [273, 0.99], [274, 1.02], [281, 1.15], [287, 1.23], [288, 1.27], [292, 0.78], [294, 1.09], [299, 0.89], [311, 1.38], [315, 0.82], [317, 0.88], [318, 1.14], [323, 0.95], [333, 1.29], [336, 1.39], [340, 1.32], [344, 0.93], [348, 1.18], [351, 1.42], [360, 0.98], [362, 1.04], [367, 0.97], [374, 1.09], [380, 1.05], [382, 1.33], [389, 0.98], [399, 1.09], [401, 1.19], [408, 1.33], [412, 1.06], [417, 1.17], [422, 1.34], [423, 1.26], [426, 1.22], [432, 1.16], [442, 1.05], [443, 0.84], [445, 1.13], [450, 1.06], [453, 1.12], [464, 0.96], [464, 0.74], [473, 0.9], [475, 0.76], [481, 0.97], [483, 0.9], [487, 0.62], [493, 0.65], [495, 0.88], [497, 0.77], [502, 1.07], [515, 0.69], [530, 0.35], [533, 0.72], [534, 0.86], [542, 0.81], [549, 0.52], [551, 1.07], [558, 0.63], [572, 0.72], [574, 0.42], [579, 0.98], [585, 0.67], [587, 0.84], [596, 0.52], [626, 0.49], [628, 0.47], [696, 0.7], [700, 0.37], [703, 0.72], [722, 0.54], [727, 0.77], [740, 0.57], [746, 0.58], [772, 0.87], [788, 0.44], [806, 0.56], [831, 0.54], [846, 0.64]]}]}, "measured": ["Measured: volume 11.44 Å³/atom (diffraction)."], "ground_state": {"method": "r²SCAN", "program": "dft", "energy_above_hull_meV_per_atom": 1, "magnetic_order": "none"}, "notes_on_the_results": {"notes": ["As a check, a set that samples the zone more coarsely (one special wavevector, in a supercell of 80 atoms) gives a mean coefficient of 9.2 × 10⁻⁶/K and a mean Grüneisen parameter of 1.35, both at 300 K. In one direction the two sets' coefficients differ by up to 0.9 × 10⁻⁶/K. Both sets were chosen by the learned potentials PET-OMAD and PET-MAD, which give 10.4 and 9.8 × 10⁻⁶/K for the mean coefficient at 300 K, on structures that the potentials relaxed and DFT didn't.", "In the coarser set of wavevectors, the Grüneisen parameters of the groups of modes differ by up to 0.07, and their mean frequencies by up to 1%.", "No mode at these wavevectors has a negative Grüneisen parameter.", "In so low a symmetry the expansion's principal directions needn't be the cell's axes. That of the lowest coefficient lies at 72° to a, 22° to b and 54° to c, and that of the highest at 21° to a, 81° to b and 78° to c. At the rate that holds at 300 K, α changes by +0.11°, β changes by +0.03° and γ changes by +0.03° for each 1000 K.", "In DFT the crystal has no imaginary mode at the wavevectors that were calculated for these numbers, near the volume that zero-point motion gives it. It is stable throughout the zone in the learned potentials PET-OMAD, PET-MAD and PET-OMat, on structures that the potentials relaxed and DFT didn't.", "A separate calculation of its harmonic spectrum, by frozen waves, found no imaginary mode at its own wavevectors."]}, "run_times": {"this_property": ["The learned potential PET-OMAD, relaxation, and quasi-harmonic phonons in supercells (40-atom unit cell): 9.8 min on 16 vCPUs (Intel Xeon).", "The learned potential PET-MAD, relaxation, and quasi-harmonic phonons in supercells (40-atom unit cell): 19 min on 16 vCPUs (AMD EPYC).", "The learned potential PET-OMat, relaxation, and quasi-harmonic phonons in supercells (40-atom unit cell): 9.8 min on 16 vCPUs (Intel Xeon).", "r²SCAN single point, 3058 runs: from 11 s (40 atoms, 60 k-points) to 2.9 min (80 atoms, 24 k-points) on 16 vCPUs, summing to 46 h.", "Together these used 744 vCPU-hours."]}}